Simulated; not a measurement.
{"defect": "a dangling bond on N, backed by two Si", "passivant": "H", "place": "0.4 Å into the amorphous Si₃N₄ from interface 1, Si(001) under Si₃N₄", "stack": "Si₃N₄ on Si(001)", "series": ["one dangling bond's passivants (at H134, a dangling bond on N, backed by two Si) in a stack of Si₃N₄ on Si(001), by the passivant", "H on the dangling bonds in a stack of Si₃N₄ on Si(001)"], "model": "The clean cell has 253 atoms and is 11.5 × 11.5 Å in the plane. It repeats 19 Å of Si and 10 Å of amorphous Si₃N₄, with no vacuum. In the plane the Si has r²SCAN's lattice constant (a = 5.444 Å). The film is one small network of about 2.9 g/cm³, which stands in for the glass. 12% of its atoms are H, which its band edges and permittivity leave out. The channel's atoms with one, two and three bonds to N number 1, 6 and 2 at interface 1, and 2, 5 and 3 at interface 2. The cell has one twofold N atom and one fourfold N atom. The cell is one of 48 networks that were annealed by switching bonds under a model of springs, with 18 H atoms on chosen sorts of site. The learned potential PET-MAD relaxed the lowest, and r²SCAN chose among eight for a low energy, a clean gap, a small field in the channel and a usual density. The cell was aged until 47 anneals and pushes with PET-MAD proposed nothing that r²SCAN put 0.01 eV lower. r²SCAN then relaxed its atoms and its period. A real interface has many local structures, and this is only one.", "method": "Plane-wave PAW DFT in our DFT code, with waves that fade out about a cutoff of 510 eV and end at 561, the one k-point (¼, ¼, ¼) and 0.01 eV of Gaussian smearing. The meta-GGA r²SCAN and the screened hybrid HSE06 each relaxed all the atoms, at a fixed lattice. The learned potential PET-MAD, which knows no charge, relaxed 31 starts of the bare defect and 14 with the passivant, and proposed their forms. Rough neutral single points, and then the relaxed states' orbitals, suggested which charges could be stable with the Fermi level between about -1.5 and 2.7 eV on HSE06's scale below. No charge past ±4 was tried, nor past ±2 in a cell that differs from the clean one only by an O atom or an added H. r²SCAN relaxed the likeliest forms, and any that were built by rule, with the charge +3, +2, +1, 0 or −1 when bare and +2, +1 or 0 with the passivant. In each charge that the passivated one held, it also relaxed any new form among the lowest two that another learned potential found from those forms and 32 or more distortions. HSE06 relaxed the lowest of them, and further starts. Each charge's lowest state was then solved again with a free spin and a search for lower electronic states. A charge counts only if it stays at the defect, and its periodic images are removed by this study's own solution of Komsa and Pasquarello's model for layered dielectrics. The single points are only of the charges that HSE06 holds. So small a cell can't show a shallow level. A layer's band edges are calculated apart, in the same functional on a k-mesh, and lined up by the potential at its inner atoms. They are the bulk material's, and lack a thin layer's confinement, though a monolayer's are those of the lone sheet. A crystal's have r²SCAN's shift from spin–orbit coupling, which nothing else has, and a glass's lie in the tails of its bands. No energy has vibrations or temperature.", "known_errors": "Against 10 measured activation energies of H₂'s reaction with dangling bonds and of the H's loss, with zero-point terms, HSE06 was 0.35 eV off on average (16% of their size). That missed our marks, but beat predicting no change between like cases. The others' mean misses were: HISS 0.36 eV (17%), r²SCAN 0.39 eV (18%). At the Si and Ge of a channel, its barriers counted from H₂ in the gas were on average 0.33 eV too low (21%), and its energies to free an H atom 0.48 eV too high (18%). Some of the measured barriers count from H₂ dissolved in the oxide, which could move that first error by 0.1 eV (6%) either way. Those are all in Si, SiGe, SiC or SiO₂, and no other material's, passivant's or step's energy was checked. r²SCAN's anharmonic X–H stretches were on average 2.6% from 12 measured ones, some of them on free surfaces. That failed our check, as it did no better between like cases than predicting no change. Against 10 measured levels of dangling bonds at Si and SiC under SiO₂, HSE06 was 0.58 eV off on average (28% of the gap). That failed our check, as it did no better between like cases than predicting no change. On Si its +1/0 levels were on average 0.31 eV too low (28%), and its 0/−1 levels 0.13 eV too high (12%). On SiC those of a C adatom over a second-layer C, which may not be the measured centre, were 2.01 eV too high (62%). Against 46 measured levels of main-group defects in bulk crystals, placed in the middle of such stacks' channels, HSE06 gave a value for 43, and was 0.13 eV off on average (7% of the gap). That missed our marks, but beat predicting no change between like cases. Against 24 measured levels of transition metals placed likewise, HSE06 was 0.18 eV off on average (13% of the gap). That passed our check. Against 9 measured levels in insulators, which are less surely assigned, HSE06 gave a value for 7, and was 0.54 eV off on average (8% of the insulator's calculated gap), mostly too low. That missed our marks, but beat predicting no change between like cases. Against 36 measured valence offsets at insulators, HSE06 was 0.73 eV off on average (36% of their size), mostly too low. That missed our marks, but beat predicting no change between like cases. HSE06's isotropic hyperfine couplings were a median of 22% from 9 measured ones. That missed our marks, but beat predicting no change between like cases. This stack's HSE06 barrier for holes from Si into amorphous Si₃N₄, as a mean over its interfaces, is 0.43 eV (23%) under the median of 5 laboratories' measurements. This stack's HSE06 barrier for electrons from the valence edge of Si into amorphous Si₃N₄, as a mean over its interfaces, is 0.20 eV (6%) under one laboratory's measurement. At the nitride's K centre (a dangling bond on Si with three N behind it), HSE06 had the neutral's spin on that Si, as measured, at 6 of 6 sites, and the measured negative U at 2 of 6 sites (with no value at 1). The mean of its two levels was 1.22 eV too low (27% of the gap). This is no independent check. A 4×4 k-mesh moved r²SCAN's formation energies of seven defects by up to 0.03 eV (about 1%) in a stack on Si that is 12 Å wide, and a Si vacancy's by 0.18 eV (about 5%) in one of 11 Å. The search for forms had one round unless the method says two, and it can miss a lower one, above all in a glass. After one round, a harder search put some charge over 0.1 eV lower in r²SCAN in 18 of 70 random defects, by 0.55 eV on average (19% of those formation energies) and up to 1.3. After two, a third round did so in 8 of 50 others, by 0.47 eV on average (23% of those formation energies) and up to 1.0. A state with fewer than two unpaired electrons had our DFT code's light search for lower electronic states, and its standard one lowered none of 180 such states. In 139 defects, VASP's r²SCAN levels on the same structures differed by 0.02 eV on average (0.8% of the first layer's HSE06 gap). In 73 cases drawn at random, a wider search from another seed found a passivated form over 0.1 eV lower in r²SCAN for 21, by up to 3.44 eV (74% of its binding energy). In 69 cases, VASP's r²SCAN binding energy on the same structures differed by 0.03 eV on average (0.5%).", "notes": ["The passivated site is the clean stack's own, which was built round this H.", "In each charge the search preferred forms in which the passivant stays as a cap on that atom. One with other bonds can be lower.", "The lone interstitial: In HSE06's charge +1 it brings the new bonds N139–Si178 and N215–H254.", "Where a charge has rebonded, that goes into its binding and reaction energies too.", "Bare: In HSE06's charge +1 and 0 every held start rebonded, so that the defect left the site at which it was made, or spread into the glass. A level to a charge that stayed includes that rearrangement, which needn't be undone when the carrier returns.", "Bare: In HSE06's charge −1 one of the stack's own H atoms has left its bond (N141–H142), which makes another defect. Its energy and levels include that reaction.", "Bare: The defect may have further levels in its own layer's wider gap, since a charge whose orbital lies in the bands of Si can't be kept on it here.", "With the passivant: Other charges were tried only in r²SCAN, which gave none that HSE06 took up. This cell can't show a shallow level.", "With the passivant: The defect may have further levels in its own layer's wider gap, since a charge whose orbital lies in the bands of Si can't be kept on it here.", "With the passivant: In charge 0 it lies 1.7 Å into the amorphous Si₃N₄ from interface 1, Si(001) under Si₃N₄."], "conventions": "Edges, levels and orbitals count from each functional's own valence edge of Si, where that layer comes nearest to the bare defect, though a lone interstitial inside that layer counts from the edge at its own place. A built-in field makes that edge vary with depth, which moves any energy that changes the charge. A binding energy is what it takes to remove the passivant, and a reaction energy is negative where passivation gives energy off. An energy at an edge or at mid-gap has the Fermi level there in Si, and each defect in its lowest held charge. Atoms keep their numbers in the clean stack, added ones follow those, and z runs across the layers. Each near atom is at its periodic image nearest the defect, so a bond may cross the cell's edge. An IAO charge is an atom's charge in our DFT code's intrinsic atomic orbitals.", "band_edges_eV": {"HSE06": {"Si": {"valence": 0.0, "conduction": 1.13}, "amorphous Si₃N₄": {"valence": -1.5, "conduction": 2.95}}, "HISS": {"Si": {"valence": 0.0, "conduction": 1.41}, "amorphous Si₃N₄": {"valence": -1.78, "conduction": 3.5}}, "TASK": {"Si": {"valence": 0.0, "conduction": 1.0}, "amorphous Si₃N₄": {"valence": -1.39, "conduction": 3.12}}, "r²SCAN": {"Si": {"valence": 0.0, "conduction": 0.76}, "amorphous Si₃N₄": {"valence": -1.16, "conduction": 2.4}}, "G₀W₀ from HSE06, in the bulk crystal, on HSE06's scale, with no like correction to the defect's levels": {"known_error": "G₀W₀'s edges aren't shown to be better than the hybrids'. It has no vertex terms or vibrations, its gap of Si is 1.41 eV, or 26% over the 1.12 measured at room temperature, and a start from r²SCAN made seven crystals' gaps 6 to 15% narrower.", "Si": {"valence": -0.55, "conduction": 0.86}}}, "binding_energy_eV": {"against a free H atom": {"with both in charge 0": {"HSE06": 3.31, "HISS": 3.32, "r²SCAN": 3.26}, "at the valence edge": {"HSE06": 3.02, "HISS": 2.86, "r²SCAN": 3.26}, "at mid-gap": {"HSE06": 3.31, "HISS": 3.32, "r²SCAN": 3.22}, "at the conduction edge": {"HSE06": 2.77, "HISS": 2.77, "r²SCAN": 2.84}}, "against interstitial H, as found at one place 4.3 Å into the amorphous Si₃N₄": {"at the valence edge, where HSE06 gives that the charge +1": {"HSE06": 0.14, "r²SCAN": 0.65}, "at mid-gap, where HSE06 gives that the charge +1": {"HSE06": 0.99, "r²SCAN": 0.99}, "at the conduction edge, where HSE06 gives that the charge +1": {"HSE06": 1.01, "r²SCAN": 0.99}}}, "reaction_energy_at_mid-gap_eV": {"exchanging atoms with H₂ molecules": {"HSE06": -1.05, "HISS": -1.06, "r²SCAN": -0.88}}, "effect on the gap of Si": {"bare, it has a deep level in the gap, with a charge that has rebonded; with the passivant, it is neutral across the gap": ["HSE06", "HISS", "r²SCAN"]}, "lowest_held_charges_as_the_Fermi_level_rises_through_that_gap": {"bare": {"HSE06": ["+1", "0", "−1"], "HISS": ["+1", "0", "−1"], "TASK": ["+1", "0", "−1"], "r²SCAN": ["0", "−1"]}, "passivated": {"HSE06": ["0"], "HISS": ["0"], "r²SCAN": ["0"]}}, "charge_transition_levels_eV": {"bare": {"+1/0": {"HSE06": 0.29, "HISS": 0.46, "TASK": 0.02, "r²SCAN": -0.05}, "0/−1": {"HSE06": 0.58, "HISS": 0.85, "TASK": 0.4, "r²SCAN": 0.34}}, "passivated": "No deep level was found."}, "agreement_of_the_functionals": {"spread_of_the_binding_energy_at_mid-gap": "0.10 eV, or 3% of HSE06's binding energy", "all_give_the_reaction_with_the_elements_one_sign": true, "all_give_one_effect_on_the_gap": true}, "bare_at_mid-gap_in_HSE06": [{"charge": "0", "net_spin_moment_mu_B": 1, "atoms": [{"atom": "N133", "bonds_angstrom": {"Si158": 1.739, "Si117": 1.787, "Si186": 1.804}, "bond_angles_degrees": [105.9, 123.3, 130.2], "iao_charge": -1.06, "iao_charge_in_the_clean_stack": -1.04}, {"atom": "Si158", "bonds_angstrom": {"N238": 1.736, "N133": 1.739, "N227": 1.747}, "bond_angles_degrees": [90.4, 99.8, 130.9], "iao_charge": 1.07, "iao_charge_in_the_clean_stack": 1.19}, {"atom": "Si117", "bonds_angstrom": {"N133": 1.787, "Si103": 2.354, "Si115": 2.407, "Si108": 2.459}, "bond_angles_degrees": [99.9, 100.0, 106.1, 107.9, 108.6, 132.7], "iao_charge": 0.4, "iao_charge_in_the_clean_stack": -0.11}], "new_bonds_angstrom": {"Si117–N133": 1.79}, "broken_bonds_angstrom": {"Si117–Si158": 3.2}, "largest_move_of_a_host_atom_angstrom": {"within 5 Å": 1.18, "beyond": 0.38}, "hirshfeld_spins": {"Si158": 0.53}, "hyperfine_couplings_MHz": [{"atom": "Si158", "isotope": "Si-29", "isotropic": -754.4, "principal_values": [-869.4, -697.6, -696.3]}, {"atom": "N133", "isotope": "N-14", "isotropic": 35.4, "principal_values": [31.6, 31.9, 42.8]}, {"atom": "N227", "isotope": "N-14", "isotropic": 17.0, "principal_values": [12.9, 13.2, 24.8]}, {"atom": "H140", "isotope": "H-1", "isotropic": -7.9, "principal_values": [-19.0, -17.6, 13.0]}], "included_correction_for_periodic_images_eV": 0.0}], "passivated_in_HSE06": [{"charge": "0", "net_spin_moment_mu_B": 0, "atoms": [{"atom": "N133", "bonds_angstrom": {"H134": 1.013, "Si158": 1.68, "Si186": 1.74}, "bond_angles_degrees": [112.4, 113.7, 126.1], "iao_charge": -1.04, "iao_charge_in_the_clean_stack": -1.04}, {"atom": "H134", "bonds_angstrom": {"N133": 1.013}, "iao_charge": 0.31, "iao_charge_in_the_clean_stack": 0.31}], "distances_across_the_defect_angstrom": {"N133–H134": 1.01}, "largest_move_of_a_host_atom_angstrom": {"within 5 Å": 0.01, "beyond": 0.0}, "included_correction_for_periodic_images_eV": 0.0, "near_atoms_angstrom": {"H134": [-0.31, 0.39, 0.1], "N133": [0.31, -0.39, -0.1], "Si158": [-0.43, -1.65, -0.92], "Si186": [1.97, 0.11, -0.27], "N239": [1.69, 1.67, 0.34], "N250": [-0.58, 1.51, 2.06], "H140": [0.65, -1.23, 2.49], "N208": [-2.54, 1.37, 0.3], "Si168": [0.88, 2.23, 1.73], "N229": [2.78, -1.27, 0.49], "N238": [0.77, -2.92, -0.88], "N212": [-0.56, 2.74, -1.44], "Si117": [-0.69, -0.57, -3.03], "N227": [-1.61, -2.73, -0.19], "Si174": [0.96, 2.99, -0.56], "N219": [2.8, 0.39, -1.84], "Si193": [-2.06, 2.34, 1.68], "Si161": [-2.14, 2.81, -0.64], "Si184": [2.43, -2.65, -0.53]}}], "hydrogen's_vibrations_in_r²SCAN": {"charge": "0", "stretches_with_only_that_bond's_atoms_moving_per_cm": [{"bond": "N133–H134", "length_angstrom": 1.014, "with_H": {"harmonic": 3489, "anharmonic_fundamental": 3329}, "with_D": {"harmonic": 2549, "anharmonic_fundamental": 2463}}], "harmonic_modes_of_its_H_with_all_other_atoms_held_per_cm": [511, 1167, 3379], "their_zero_point_energy_eV": {"H": 0.313, "D": 0.222}}, "higher_forms_with_the_passivant": {"charge 0": {"r²SCAN": [{"eV_higher": 1.14, "net_spin_moment_mu_B": 0, "new_bonds_angstrom": {"Si117–N133": 1.89}, "broken_bonds_angstrom": {"Si117–Si158": 3.54}}]}}, "charges_tried_and_not_held_with_the_passivant": {"r²SCAN": {"+2": "a hole lay in the stack's own filled states, wholly or in part", "+1": "a hole lay in the stack's own filled states, wholly or in part"}}, "binding_energy_in_a_second_code_eV": {"about": "r²SCAN single points on the same structures, against a free H atom, with both cells in charge 0 and no correction for their images.", "VASP 6.6.1": 3.25, "our DFT code": 3.26}, "run_times": ["r²SCAN relaxation in our DFT code, 47 runs (252 to 254 atoms): 48 to 613 s each on 16 vCPUs (AMD EPYC, AMD EPYC 9755, AMD EPYC 9R45, Intel Xeon).", "search of the defect's forms with the learned potential PET-MAD, 4 runs (252 to 254 atoms): 232 to 699 s each on 16 vCPUs (AMD EPYC).", "r²SCAN single point with a search for lower states in our DFT code, 8 runs (252 to 254 atoms): 81 to 457 s each on 16 vCPUs (AMD EPYC, AMD EPYC 9755, Intel Xeon, Intel Xeon 6975P-C).", "r²SCAN rough single points on the proposed forms in our DFT code, 9 runs (252 to 254 atoms): 56 to 171 s each on 16 vCPUs (AMD EPYC, Intel Xeon).", "HSE06 relaxation in our DFT code, 10 runs (252 to 254 atoms): 264 to 1,405 s each on 16 vCPUs (AMD EPYC, Intel Xeon, Intel Xeon 6975P-C).", "HSE06 single point with a search for lower states in our DFT code, 8 runs (252 to 254 atoms): 389 to 1,247 s each on 32 vCPUs (AMD EPYC, AMD EPYC 9755, Intel Xeon).", "HISS single point with a search for lower states in our DFT code, 5 runs (252 to 253 atoms): 376 to 1,465 s each on 32 vCPUs (AMD EPYC, AMD EPYC 9755, Intel Xeon).", "TASK single point with a search for lower states in our DFT code, 4 runs (252 to 253 atoms): 80 to 282 s each on 16 vCPUs (AMD EPYC, Intel Xeon 6975P-C).", "relaxations with a learned potential, and not DFT, 7 runs (253 to 254 atoms): 4 to 14 s each on one shared H100.", "r²SCAN displacements of hydrogen in our DFT code (253 atoms): 532 s on 16 vCPUs (Intel Xeon)."]}